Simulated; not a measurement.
{"formula": "Y3Ga3Si", "space_group": "Imm2", "property": "relaxed structure and formation energy", "method": {"name": "r²SCAN", "program": "dft", "known_error": "On alloys and other crystals with few anions or none in our tests, it missed measured formation enthalpies by 0.05 eV per atom and volumes by 1.5% on average. Its competing phases and elements may have used one too. Put on one zero, their energies agreed within 0.13 meV per atom in nine of ten, but about one magnetic run in fifty ended in another state."}, "notes": ["A learned potential took the relaxation's first steps, and DFT finished it. No distortion of lower symmetry was looked for, except any that an order of spins or orbitals brings, so the crystal may be unstable against one.", "The hull is built from a list of measured and predicted phases of these elements, in the same method. Most of those were relaxed by a learned potential and then loosely by DFT, which in a few left the potential's cell as it was.", "In our tests the cohesive energies of 22 transition metals missed by 0.4 eV per atom on average, and a compound carries its elements' errors in proportion.", "The states at the Fermi level are averaged over about 0.1 eV.", "A label such as Y1 counts that element's sites, in the structure's order.", "The formation energy is relative to hcp Y (ferromagnetic in r²SCAN, unlike the real metal; the moments lower that metal by about 40 meV per Y atom), α-Ga and diamond Si.", "Our list of phases has no other structure of this formula, so none was compared."], "caution": "Some of these results are doubtful; see the notes after them.", "structure": {"cell": {"a": 4.044, "b": 4.23, "c": 18.057}, "sites": [["Y", "2a", 0, 0, 0], ["Y", "2a", 0, 0, 0.3692], ["Y", "2b", 0, 0.5, 0.6819], ["Ga", "2a", 0, 0, 0.5396], ["Ga", "2a", 0, 0, 0.8285], ["Ga", "2b", 0, 0.5, 0.25], ["Si", "2b", 0, 0.5, 0.1181]], "relaxed_in": "r²SCAN", "before_relaxation": {"source": "a calculated one from the Alexandria database", "space_group": "Imm2", "cell": {"a": 4.072, "b": 4.24, "c": 18.113}, "sites": [["Y", "2a", 0, 0, 0], ["Y", "2a", 0, 0, 0.3679], ["Y", "2b", 0, 0.5, 0.6802], ["Ga", "2a", 0, 0, 0.5369], ["Ga", "2a", 0, 0, 0.8299], ["Ga", "2b", 0, 0.5, 0.2493], ["Si", "2b", 0, 0.5, 0.1169]]}}, "values": {"formation_energy_eV_per_atom": -0.789, "energy_above_hull_meV_per_atom": 33, "cohesive_energy_eV_per_atom": 4.44, "band_gap_eV": 0.0, "states_at_fermi_level_per_eV_per_atom": 0.44, "unenhanced_sommerfeld_coefficient_mJ_per_K2_per_mol_of_atoms": 1.04, "density_g_per_cm3": 5.42, "volume_Å3_per_atom": 22.06, "magnetic_order": "ferromagnetic", "kind_of_order_is_decided_in_this_method": false, "net_moment_μB_per_formula_unit": 0.69, "dimensions_of_bonding": 3, "is_polar": true, "nearest_neighbours_Å": {"Ga–Si": 2.38, "Ga–Ga": 2.47, "Y–Si": 3.0, "Y–Ga": 3.01}, "neighbours": {"Y1": "2 Si at 3.00 Å, 5 Ga (4 at 3.01 and 1 at 3.10 Å) and 6 Y (4 at 3.76 and 2 at 3.86 Å)", "Y2": "7 Ga (6 at 3.02 and 1 at 3.08 Å) and 4 Y at 3.76 Å", "Y3": "4 Si at 3.14 Å and 8 Ga (4 at 3.17, 2 at 3.33 and 2 at 3.39 Å)", "Ga1": "2 Si at 2.47 Å (110° apart) and 7 Y (4 at 3.01, 1 at 3.08 and 2 at 3.33 Å)", "Ga2": "2 Ga at 2.47 Å (110° apart) and 7 Y (4 at 3.02, 1 at 3.10 and 2 at 3.39 Å)", "Ga3": "1 Si at 2.38 Å, 2 Ga at 2.47 Å and 6 Y (2 at 3.02 and 4 at 3.17 Å)", "Si": "3 Ga (1 at 2.38 and 2 at 2.47 Å) and 6 Y (2 at 3.00 and 4 at 3.14 Å)"}, "lowest_mixture_of_other_formulas": [{"formula": "Y2GaSi", "space_group": "P2_1/m", "share_of_atoms": 0.571, "formation_energy_eV_per_atom": -0.858, "structure_is_from": "OQMD"}, {"formula": "YGa2", "space_group": "P6/mmm", "share_of_atoms": 0.429, "formation_energy_eV_per_atom": -0.773, "structure_is_from": "the Materials Project"}], "energy_above_that_mixture_meV_per_atom": 33}, "notes_on_the_results": {"notes": ["The relaxed crystal is itself among the listed phases, one from Alexandria.", "The magnetic order is undecided, since a rougher run with opposed spins, which are slight within the atomic spheres, ended near or below parallel spins and wasn't followed up. DFT often gives a metal weak moments that the real one lacks, so this one's may not be real."]}, "run_times": {"relaxation_and_ground_state": ["The learned potential PET-MAD, first guess at the structure, which DFT may not use (7 atoms): 12 s on 4 vCPUs (AMD EPYC).", "r²SCAN single point, 7 runs: from 11 s (7 atoms, 200 k-points, light settings) to 59 s (14 atoms, 100 k-points, spin-polarised, light settings) on 4 vCPUs (AMD EPYC), summing to 3.1 min.", "r²SCAN single point, 4 runs (spin-polarised): from 23 s (7 atoms, 576 k-points) to 28 s (14 atoms, 100 k-points, light settings) on 16 vCPUs (AMD EPYC), summing to 1.7 min.", "r²SCAN relaxation, 2 runs (7 atoms, 243 k-points, 5 steps): 10 s and 24 s (spin-polarised) on 16 vCPUs (AMD EPYC).", "r²SCAN single point with band energies (7 atoms, 576 k-points, bands at 282 k-points, spin-polarised): 40 s on 16 vCPUs (AMD EPYC).", "Together these used 60 vCPU-minutes."]}}